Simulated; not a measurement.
{"material": "amorphous Si₈₂Al₁₈ oxynitride with 67% N", "nominal_atomic_percent": {"Al": 7.41, "N": 39.44, "O": 19.42, "Si": 33.73}, "how_its_cells_were_made": "The learned potential PET-MAD-S 1.6 cooled 6 melts of about 100 atoms (starting temperature 3600 to 4200 K) at 79 to 92 K/ps, with its pressure corrected to DFT's, to 45% of their starting temperature, and then to 300 K in a few ps. VASP, in r²SCAN+rVV10 without spin, then relaxed each glass's atoms and volume at 0 K. Springs kept the hot anions from pairing. So fast a quench leaves more disorder than a real glass has, and the composition may really crystallise or unmix.", "cell": "Number 1 of 6. One cell's values scatter about the glass's.", "atoms_in_the_cell": {"Al": 8, "N": 40, "O": 20, "Si": 34}, "structure": {"method": "A learned potential's quench, last relaxed in r²SCAN+rVV10 by our DFT code.", "cubic_cell_side_angstrom": 10.525, "positions_angstrom": {"Al": [[8.04, 4.85, 2.22], [4.98, 3.24, 5.62], [4.82, 6.2, 5.53], [6.28, 7.1, 1.15], [7.03, 4.09, 9.89], [1.64, 8.7, 9.8], [9.28, 7.66, 1.48], [0.8, 2.55, 9.55]], "N": [[9.44, 4.39, 3.26], [8.02, 10.39, 8.69], [8.9, 2.1, 7.1], [2.45, 7.58, 3.35], [1.88, 1.46, 0.34], [6.94, 8.69, 6.31], [1.7, 8.8, 5.76], [0.78, 5.42, 7.12], [0.33, 9.25, 8.48], [9.58, 1.93, 9.82], [8.04, 4.82, 8.52], [0.23, 6.5, 4.61], [9.73, 8.13, 6.14], [3.09, 5.11, 8.06], [5.24, 7.51, 4.38], [4.39, 0.75, 1.68], [8.42, 7.7, 8.45], [0.23, 2.61, 4.99], [0.47, 6.37, 1.85], [6.4, 9.08, 0.97], [9.06, 9.03, 0.23], [4.83, 6.24, 2.04], [8.16, 1.92, 4.29], [3.29, 9.62, 9.89], [10.11, 2.04, 2.12], [4.83, 1.89, 4.32], [2.97, 6.23, 5.59], [6.22, 10.01, 3.66], [6.55, 0.77, 6.27], [2.25, 1.88, 3.18], [2.71, 3.4, 5.73], [6.76, 3.52, 6.17], [10.23, 8.58, 2.95], [1.45, 6.85, 9.69], [5.68, 5.8, 7.11], [1.18, 2.34, 7.74], [8.38, 6.01, 6.23], [4.39, 2.55, 7.32], [5.27, 4.24, 9.45], [0.91, 4.38, 9.95]], "O": [[4.37, 1.59, 9.74], [4.1, 3.51, 2.25], [4.22, 8.81, 2.18], [6.54, 4.23, 2.61], [7.9, 6.64, 1.99], [4.62, 7.13, 9.3], [2.64, 0.55, 6.76], [10.48, 0.23, 6.22], [8.01, 7.94, 4.14], [5.61, 9.63, 8.5], [6.88, 2.31, 9.06], [4.37, 9.91, 5.39], [3.53, 8.56, 7.48], [1.61, 4.44, 3.49], [8.15, 3.63, 0.78], [9.44, 6.29, 10.48], [7.76, 0.94, 0.96], [4.86, 4.73, 4.48], [6.91, 6.15, 10.31], [1.33, 8.87, 0.99]], "Si": [[8.92, 2.12, 0.84], [6.54, 8.56, 4.58], [4.7, 5.6, 8.54], [10.09, 6.14, 6.22], [4.01, 1.99, 2.83], [3.12, 9.61, 6.32], [7.66, 2.12, 5.85], [1.22, 1.68, 1.85], [7.2, 4.9, 7.0], [7.68, 9.97, 0.34], [8.23, 6.27, 9.34], [0.38, 9.31, 6.76], [2.76, 2.16, 7.05], [8.4, 1.62, 8.64], [0.29, 5.33, 3.24], [1.73, 3.05, 4.36], [5.51, 0.48, 4.89], [4.33, 8.72, 8.9], [5.39, 9.92, 2.13], [9.49, 2.69, 3.76], [6.73, 10.02, 7.4], [9.26, 9.1, 9.07], [4.17, 7.46, 3.02], [3.45, 0.64, 0.15], [1.93, 7.31, 4.92], [10.5, 1.85, 6.56], [1.59, 5.45, 8.74], [0.52, 5.85, 0.2], [8.15, 7.63, 6.78], [1.19, 8.01, 2.29], [9.6, 7.99, 4.35], [5.12, 2.66, 8.82], [2.39, 4.97, 6.5], [5.06, 4.71, 2.8]]}}, "density": {"method": "The volume that VASP's r²SCAN+rVV10 gave after the learned potential's quench.", "known_error": "It was 4% from the measured density (root mean square) in 45 oxide glasses and dense films.", "g_per_cm3": 2.92}, "thermal_conductivity": {"method": "Calculated by the harmonic theory of Allen and Feldman, in r²SCAN+rVV10 without spin, by our plane-wave PAW DFT code. That relaxed the cell's atoms again at its volume, to 0.003 eV/Å, and found its force constants by perturbation theory, at 500 eV and Γ. They were interpolated to 4×4×4 wavevectors, with the long-ranged forces of the Born charges. A mode's diffusivity sums its couplings to the others by the heat flux, and we gave that sum's delta function a Gaussian's standard deviation of 1.7 meV, which is four spacings of the lower half of the modes. The modes have Bose–Einstein statistics, and the structure is frozen at every temperature. Anharmonicity, the long free paths of sound waves, any electrons' heat and a film's interfaces are left out.", "known_error": "It usually reads low, and it failed its check on films. For about 55 bulk oxide glasses at room temperature, it gave a median 0.8 of the measured value, and 0.65 to 1.1 for eight in ten. About a quarter of those were measured as diffusivities, which we multiplied by our own heat capacities. For 19 oxide and nitride films the median was 0.8 too, but that range was 0.5 to 1.6, and it predicted the changes between one laboratory's films no better than assuming none. In–Zn and In–Ga–Zn oxides read 0.45 to 0.75, and no oxide of Hf or Zr could be checked. Other temperatures are nearly unchecked, and the cold values can be much lower still, as Si₃N₄'s was at 100 K.", "cautions": ["Some of these results are doubtful; see the notes after them."], "at_300_k_w_per_m_k": 1.35, "along_x_y_and_z_at_300_k_w_per_m_k": [1.39, 1.26, 1.39], "by_temperature_w_per_m_k": {"100 K": 0.503, "150 K": 0.812, "200 K": 1.05, "250 K": 1.22, "300 K": 1.35, "400 K": 1.52, "500 K": 1.63, "600 K": 1.69}, "notes_on_the_results": {"cautions": ["In this cell, halving or doubling the Gaussian changes the value at 100 K by 13%."]}}, "dielectric_response": {"method": "Perturbation theory in r²SCAN+rVV10 by our DFT code, on a shifted 2×2×2 mesh, with the ions' part from the harmonic modes at Γ. One soft mode can dominate that part in a cell.", "known_error": "These weren't themselves checked against measurements. In 356 oxide cells both constants were a median 2% above those of a method in VASP, whose static constant erred by about 25% against measured oxides. That one was 1.6 to 1.8 times too high for five of nine films with much La or Zr, and only 0.4 to 0.6 of the four highest measured constants, those of Nb₂O₅, SrTa₂O₆, LaLuO₃ and a bismuth borate.", "electronic_dielectric_constant": 3.52, "static_dielectric_constant": 7.74, "mean_born_charges_e": {"Al": 2.86, "N": -2.3, "O": -1.99, "Si": 3.21}}, "run_times": ["r²SCAN+rVV10 relaxation, perturbation theory with a field and Allen–Feldman sums in our DFT code (102 atoms): 370 s on 16 vCPUs (AMD EPYC)."]}